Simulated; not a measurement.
{"formula": "PtGe2", "space_group": "Pnnm", "property": "dilute substitutional solute", "of": {"solute": "P"}, "method": {"name": "r²SCAN supercell, relaxed in a fixed cell and corrected for its strain", "program": "dft", "known_error": "In pure non-magnetic metals, plain r²SCAN missed 22 measured heats of solution by 0.13 eV on average and up to 0.5, 32 changes of volume by 0.6 Å³ and up to 3.8, with transition metals' the worst, and 18 bindings with a vacancy by 0.07 eV and up to 0.2, and all three heats at saturation were 0.3 to 0.7 eV too high; no compound was checked."}, "notes": ["One atom of P took the place of one of Ge or Pt in a supercell of 48 atoms that repeats every 10.3 Å, and the atoms were relaxed in the fixed cell. Each of two unlike sites was calculated.", "The values leave out spin–orbit coupling."], "caution": "Some of these results are doubtful; see the notes after them.", "structure": {"cell": {"a": 5.763, "b": 6.227, "c": 2.962}, "sites": [["Pt", "2a", 0, 0, 0], ["Ge", "4g", 0.168, 0.3732, 0]], "relaxed_in": "r²SCAN", "starting_structure": "a measured one from the Crystallography Open Database"}, "values": {"replaces": "Ge", "heat_of_solution_from_its_element_eV": -0.31, "chemical_potential_of_the_replaced_atom_for_that_heat_from_its_element_eV": 0.0, "heat_of_solution_at_saturation_eV": 0.37, "change_of_volume_Å3_per_solute_atom": -3.6}, "ground_state": {"method": "r²SCAN", "program": "dft", "energy_above_hull_meV_per_atom": 16, "magnetic_order": "none"}, "notes_on_the_results": {"notes": ["Its heat of solution on Ge is −0.31 eV, counted from black P (space group Cmce; measured enthalpies usually start from red P or else from white P, which lies higher), so dissolving it gives off heat. That is for the growth of the host that favours the solute most, with a chemical potential, counted from the element at 0 K, of 0.00 eV for Ge, in equilibrium with elemental Ge. The heat would be 1.35 eV on Pt, in the growth that favours each. At saturation the heat on Ge is 0.37 eV, with chemical potentials, counted from the elements at 0 K, of −0.68 eV for P and 0.00 eV for Ge, in equilibrium with elemental Ge, solid Pt₂Ge₃ from the Materials Project and solid PtP₂ from the Materials Project. The higher the heat at saturation, the less dissolves.", "With the P on Ge, relaxing moves the nearest atoms: 3 Ge by between 0.08 Å inwards and 0.07 Å outwards; 3 Pt by 0.10 Å inwards. The P ends 0.03 Å off the site, and as nearest neighbours has 3 Pt at 2.42 to 2.45 Å and 3 Ge at 2.43 to 3.03 Å. By the cell's stress and the host's bulk modulus, each atom of P would shrink the crystal by 3.6 Å³, or 20% of a mean atom's volume. This state has no moments, and no run started with one on the solute.", "On Pt the P would change the volume by +5.1 Å³, and has 2 Pt at 2.48 to 3.32 Å and 6 Ge at 2.59 to 2.83 Å.", "No site between the atoms was calculated. Each cell was relaxed again after the P had been pushed 0.3 Å off its place, so that no symmetry could hold it. That lowered the cell's energy by 0.08 eV for the lone P on Pt, and the results above are for that form. A lower form may still have been missed. Zero-point motion and the entropy of vibrations are left out.", "The remaining notes are on the crystal's structure and ground state.", "Learned potentials relaxed some other structures of this formula and put them higher, and DFT didn't calculate them, so one may still be lower."]}, "run_times": {"this_property": ["Choice of a supercell: 3 s on 16 vCPUs (AMD EPYC).", "r²SCAN single point (6 atoms, 1,536 k-points): 19 s on 4 vCPUs (AMD EPYC).", "r²SCAN single point, 2 runs (6 atoms, 1,536 k-points): 28 s each on 4 vCPUs (AMD EPYC).", "r²SCAN single point, 6 runs (48 atoms): from 38 s (3×3×3 k-mesh, spin-polarised) to 3.7 min (192 k-points) on 16 vCPUs (AMD EPYC), summing to 10 min.", "r²SCAN relaxation in a fixed cell, 7 runs (48 atoms, 3×3×3 k-mesh): from 30 s (5 steps) to 85 s (8 steps) on 16 vCPUs (AMD EPYC), summing to 6.1 min.", "Together these used 4.5 vCPU-hours.", "Its runs, timed or not, include those on the perfect crystal, but not any shared ones behind its elements' energies and its competing phases."]}}